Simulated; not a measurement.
{"formula": "C14H13NO2", "space_group": "P-1", "property": "band gap", "method": {"name": "HSE06, without phonons or spin–orbit coupling, but for the values that name the coupling", "program": "dft", "known_error": ""}, "notes": ["HSE06's band edges were sought on its k-mesh, at points where the ground state's bands lie at or near their edges, and where its own levels pointed to a narrower gap. So a place that symmetry doesn't fix is usually taken from those bands, and is only rough.", "Coordinates of k are in the reciprocal axes of the conventional cell."], "structure": {"cell": {"a": 6.319, "b": 7.143, "c": 13.349, "alpha": 90.71, "beta": 93.15, "gamma": 113.14}, "sites": [["C", "2i", -0.0007, 0.3659, 0.1131], ["C", "2i", 0.0225, 0.9348, 0.668], ["C", "2i", 0.0323, 0.0986, 0.7276], ["C", "2i", 0.0333, 0.5058, 0.8118], ["C", "2i", 0.1401, 0.8253, 0.2846], ["C", "2i", 0.1589, 0.1606, 0.4043], ["C", "2i", 0.1643, 0.3374, 0.4677], ["C", "2i", 0.1842, 0.8172, 0.918], ["C", "2i", 0.2175, 0.4221, 0.066], ["C", "2i", 0.2529, 0.5665, 0.7739], ["C", "2i", 0.3226, 0.92, 0.3561], ["C", "2i", 0.3321, 0.0861, 0.4143], ["C", "2i", 0.3984, 0.8732, 0.8803], ["C", "2i", 0.4315, 0.7441, 0.8089], ["H", "2i", 0.0102, 0.2938, 0.5103], ["H", "2i", 0.1561, 0.8761, 0.6795], ["H", "2i", 0.1695, 0.1635, 0.786], ["H", "2i", 0.1687, 0.4641, 0.4213], ["H", "2i", 0.1536, 0.9144, 0.9733], ["H", "2i", 0.2815, 0.4728, 0.7164], ["H", "2i", 0.3003, 0.6856, 0.1962], ["H", "2i", 0.3143, 0.3925, 0.5213], ["H", "2i", 0.3766, 0.3497, 0.9647], ["H", "2i", 0.4599, 0.8648, 0.364], ["H", "2i", 0.4783, 0.1598, 0.4678], ["H", "2i", 0.4005, 0.2162, 0.2206], ["H", "2i", 0.4615, -0.0139, 0.0938], ["O", "2i", 0.2208, 0.2953, 0.9942], ["O", "2i", 0.391, 0.5795, 0.0905], ["N", "2i", 0.1466, 0.6674, 0.2233]], "relaxed_in": "r²SCAN+rVV10", "starting_structure": "a measured one from the Crystallography Open Database"}, "values": {"band_gap_eV": 3.04, "gap_type": "indirect, but nearly direct", "valence_top_at": "near k = (0.34, 0.29, −0.22)", "conduction_bottom_at": "zone-boundary point k = (−0.5, 0.5, 0.5)", "least_direct_gap_eV": 3.06, "least_direct_gap_at": "near k = (0.51, −0.37, 0.31)", "band_gap_with_spin_orbit_eV": 3.04}, "ground_state": {"method": "r²SCAN+rVV10", "program": "dft", "energy_above_hull_meV_per_atom": 152, "band_gap_eV": 2.36, "magnetic_order": "none"}, "notes_on_the_results": {"notes": ["Spin–orbit coupling doesn't change the gap in r²SCAN on this structure, and so is taken not to change HSE06's.", "The remaining notes are on the crystal's structure and ground state.", "Its volume ends 8% smaller than in the measured structure from which it began. The calculation leaves out thermal and zero-point expansion."]}, "run_times": {"this_property": ["HSE06 single point with band energies (60 atoms, 18 k-points, bands at 8 k-points): 25 s on 32 vCPUs (AMD EPYC).", "r²SCAN single point, 2 runs (60 atoms): 7 s (18 k-points) and 15 s (90 k-points) on 16 vCPUs (AMD EPYC).", "r²SCAN single point with band energies, 2 runs (60 atoms, 18 k-points): 17 s (bands at 68 k-points) and 32 s (bands at 88 k-points) on 16 vCPUs (AMD EPYC).", "r²SCAN+SOC single point with band energies (60 atoms, 18 k-points, with a search for the band edges over many further k-points): 44 s on 16 vCPUs (AMD EPYC).", "Together these used 44 vCPU-minutes.", "Of these, the runs added for a study of the band edges with spin–orbit coupling (methods run: r²SCAN, r²SCAN+SOC) used 31 vCPU-minutes.", "A calculation may also rest on runs that weren't added for it."]}}